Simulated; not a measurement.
{"material": "amorphous Mg₀.₈Si₀.₂O₁.₂ on Si", "family": "amorphous insulators on silicon, germanium and other cubic channels", "design": {"channel": "Si", "host": "Mg", "guest": "Si", "share": 0.2, "nitrogen": 0}, "what": "one periodic stack of amorphous Mg₀.₈Si₀.₂O₁.₂ and Si(001), with two interfaces", "formula": "Mg52O94Si101", "method": "A stack is periodic, with two abrupt interfaces on Si(001), and has no native oxide, interlayer, hydrogen or fixed charge. The insulator has just enough extra anions to take the electrons of the faces' cut bonds. The insulator was melted and quenched between the faces by the learned potential PET-MAD, with every mass set to 25 u, under restraints that keep the channel whole, its back bonds free of anions, the anions apart and the film unpolarised. Then r²SCAN relaxed it for up to about eight steps at one k-point, with the channel's inner planes held, and lined up the two sides by the potentials at their atoms. The insulator's edges are medians over 6 cells of the glass alone, which PET-MAD quenched and r²SCAN relaxed. They are from PBE0 with 1/ε∞ of exact exchange, in one snapshot of PET-MAD's zero-point and 300 K vibrations. The channel's edges are HSE06's at r²SCAN's lattice, with the valence edge raised as spin–orbit coupling raises r²SCAN's. The code is our DFT code, but for the channel's lattice and spin–orbit shift and the glass's ε∞, which are VASP's.", "check_against_measurements": {"summary": "This method failed its check, against internal photoemission from one group on 12 channels and photoemission from seven groups on silicon. Between channels, a change in the insulator's conduction edge over the channel's valence edge was 0.68 eV off (root mean square), where 0.5 was allowed and predicting no change gives 0.70. A change of insulator was 0.69 eV off for electrons, against 0.64, and 0.87 for holes, against 0.92. Without silica, both were about twice as far off as predicting no change. Against internal photoemission, the conduction edges of insulators other than silica lay 0.5 eV too low on silicon, on average, and 0.5 eV too high on germanium. Barriers for holes were 0.7 eV too high on average, and Al₂O₃'s and HfO₂'s on silicon 0.9 to 2.3 eV too high. Nine of the alloy channels weren't compared, SiGe among them. The channel's gap, which the barrier for electrons subtracts, is unchecked, as are the density, the permittivity and the bonds.", "properties": {}}, "caveats": ["The potential feels no long-range field, and it sets where the ions near the interface end up, and so the interface's dipole. Melting eight pairs again in r²SCAN moved their mean barriers by up to 0.7 eV, and the standard errors leave that out.", "A stack has a gap if r²SCAN gives it over 0.3 eV at its one k-point. The others are averaged in, and the mean is unsound if they are the majority.", "By our own rule, a cell is partly crystallised if its cations' strongest Bragg peak is over half a perfect crystal's. Glassy ones have 0.15 to 0.4 of it, and some lie between.", "The hybrid's gaps of these glasses can miss those of real films by about 2 eV either way. Silica's is 9.9 eV against a measured 8.9 (Afanas'ev and Stesmans, 2000)."], "against_photoemission": "This very pair wasn't compared. In the check's MgO on Si, the insulator's conduction edge over the channel's valence edge is 0.80 eV below one group's measured value, and the barrier for holes is 0.31 eV above what follows from that group's gap of the insulator. This design may miss by another amount.", "this_stack": {"electron_barrier_ev": 1.095, "hole_barrier_ev": 4.4, "r2scan_gap_at_one_k_point_ev": 1.234}, "mean_of_all_stacks": {"electron_barrier_ev": 1.519, "hole_barrier_ev": 3.977, "percent_with_a_gap": 100.0}, "partly_crystallised": false, "strongest_bragg_peak_of_the_cations": 0.171, "mean_atom_of_the_channel_faces": {"bonds_to_insulator_anions": 2.0, "bonds_to_insulator_cations": 0.125, "bonds_along_the_face": 0.0, "share_with_under_four_bonds": 0.0}, "largest_force_left_ev_angstrom": 0.117, "quench_ps": 13.8, "structure_from_learned_potential": {"lattice_angstrom": [[10.88, 0.0, 0.0], [0.0, 10.88, 0.0], [0.0, 0.0, 32.577]], "sites_fractional": [["Si", 0.0244, 0.0179, 0.425], ["Si", 0.2291, 0.2315, 0.4207], ["Si", 0.026, 0.5276, 0.4202], ["Si", 0.2388, 0.7383, 0.4154], ["Si", 0.5274, 0.0211, 0.4168], ["Si", 0.7299, 0.2351, 0.4151], ["Si", 0.5247, 0.524, 0.4146], ["Si", 0.7396, 0.7267, 0.42], ["Si", 0.1266, 0.3774, 0.3788], ["Si", 0.3763, 0.1276, 0.378], ["Si", 0.1234, 0.8798, 0.3774], ["Si", 0.3776, 0.6273, 0.3749], ["Si", 0.6242, 0.3755, 0.3731], ["Si", 0.881, 0.1227, 0.3796], ["Si", 0.6341, 0.8744, 0.3778], ["Si", 0.8811, 0.6258, 0.3764], ["Si", 0.0, 0.2522, 0.336], ["Si", 0.252, 0.0015, 0.3352], ["Si", 0.0007, 0.7541, 0.3345], ["Si", 0.2513, 0.4984, 0.3347], ["Si", 0.4964, 0.2504, 0.3336], ["Si", 0.756, 0.0007, 0.3354], ["Si", 0.5037, 0.7547, 0.3346], ["Si", 0.7547, 0.5012, 0.3339], ["Si", 0.125, 0.125, 0.2922], ["Si", 0.375, 0.375, 0.2922], ["Si", 0.125, 0.625, 0.2922], ["Si", 0.375, 0.875, 0.2922], ["Si", 0.625, 0.125, 0.2922], ["Si", 0.875, 0.375, 0.2922], ["Si", 0.625, 0.625, 0.2922], ["Si", 0.875, 0.875, 0.2922], ["Si", 0.0, 0.0, 0.2505], ["Si", 0.25, 0.25, 0.2505], ["Si", 0.0, 0.5, 0.2505], ["Si", 0.25, 0.75, 0.2505], ["Si", 0.5, 0.0, 0.2505], ["Si", 0.75, 0.25, 0.2505], ["Si", 0.5, 0.5, 0.2505], ["Si", 0.75, 0.75, 0.2505], ["Si", 0.125, 0.375, 0.2087], ["Si", 0.375, 0.125, 0.2087], ["Si", 0.125, 0.875, 0.2087], ["Si", 0.375, 0.625, 0.2087], ["Si", 0.625, 0.375, 0.2087], ["Si", 0.875, 0.125, 0.2087], ["Si", 0.625, 0.875, 0.2087], ["Si", 0.875, 0.625, 0.2087], ["Si", 0.0, 0.25, 0.167], ["Si", 0.25, 0.0, 0.167], ["Si", 0.0, 0.75, 0.167], ["Si", 0.25, 0.5, 0.167], ["Si", 0.5, 0.25, 0.167], ["Si", 0.75, 0.0, 0.167], ["Si", 0.5, 0.75, 0.167], ["Si", 0.75, 0.5, 0.167], ["Si", 0.125, 0.125, 0.1252], ["Si", 0.375, 0.375, 0.1252], ["Si", 0.125, 0.625, 0.1252], ["Si", 0.375, 0.875, 0.1252], ["Si", 0.625, 0.125, 0.1252], ["Si", 0.875, 0.375, 0.1252], ["Si", 0.625, 0.625, 0.1252], ["Si", 0.875, 0.875, 0.1252], ["Si", 0.9982, 0.0042, 0.0818], ["Si", 0.2489, 0.2486, 0.0824], ["Si", 0.0012, 0.5015, 0.083], ["Si", 0.246, 0.7498, 0.0835], ["Si", 0.5005, 0.0015, 0.0826], ["Si", 0.7537, 0.2459, 0.0819], ["Si", 0.5039, 0.5001, 0.0831], ["Si", 0.7431, 0.7527, 0.0829], ["Si", 0.1268, 0.3773, 0.0403], ["Si", 0.3744, 0.1232, 0.0401], ["Si", 0.119, 0.8728, 0.0413], ["Si", 0.3746, 0.6257, 0.0429], ["Si", 0.6312, 0.3739, 0.0409], ["Si", 0.8772, 0.1267, 0.0356], ["Si", 0.6244, 0.8815, 0.0385], ["Si", 0.8699, 0.6262, 0.0432], ["Si", 0.9931, 0.273, 0.9951], ["Si", 0.2617, 0.9775, 0.9999], ["Si", 0.9701, 0.7671, 0.0009], ["Si", 0.2804, 0.4759, 0.0004], ["Si", 0.4887, 0.2667, 0.0005], ["Si", 0.7682, 0.9809, 0.9926], ["Si", 0.4728, 0.7727, 0.0013], ["Si", 0.7761, 0.4802, 0.9996], ["O", 0.9161, 0.5309, 0.8278], ["Mg", 0.1242, 0.621, 0.9282], ["O", 0.2432, 0.7269, 0.7564], ["Mg", 0.7177, 0.5465, 0.5701], ["Mg", 0.1095, 0.3269, 0.902], ["O", 0.1234, 0.4086, 0.5953], ["O", 0.302, 0.8476, 0.6829], ["Si", 0.493, 0.5579, 0.8445], ["Mg", 0.292, 0.5904, 0.796], ["O", 0.8355, 0.0479, 0.8672], ["Mg", 0.57, 0.0814, 0.5042], ["O", 0.9777, 0.8127, 0.8447], ["Mg", 0.6241, 0.3936, 0.4848], ["Mg", 0.8403, 0.9036, 0.4996], ["Mg", 0.6739, 0.1736, 0.9187], ["O", 0.5141, 0.5732, 0.8926], ["Si", 0.5072, 0.4861, 0.6343], ["O", 0.1193, 0.3779, 0.8323], ["O", 0.4491, 0.6795, 0.8192], ["O", 0.9719, 0.4911, 0.4638], ["Mg", 0.5181, 0.8383, 0.8078], ["Mg", 0.6098, 0.052, 0.6363], ["O", 0.5134, 0.6354, 0.6435], ["Mg", 0.1483, 0.712, 0.4953], ["O", 0.0284, 0.4902, 0.8957], ["O", 0.4798, 0.7945, 0.5428], ["O", 0.7252, 0.8574, 0.6972], ["Mg", 0.3538, 0.0847, 0.5885], ["Mg", 0.2953, 0.3204, 0.8409], ["O", 0.8032, 0.2811, 0.8942], ["Mg", 0.5328, 0.2909, 0.5668], ["Mg", 0.7132, 0.4187, 0.7004], ["O", 0.944, 0.053, 0.6974], ["O", 0.7135, 0.7289, 0.5691], ["O", 0.5653, 0.8292, 0.7508], ["O", 0.8941, 0.2471, 0.5598], ["O", 0.7507, 0.4827, 0.5173], ["Mg", 0.6705, 0.7616, 0.6424], ["Mg", 0.859, 0.4337, 0.9205], ["Mg", 0.2893, 0.8985, 0.9159], ["Mg", 0.3794, 0.6275, 0.9262], ["O", 0.9842, 0.9698, 0.4704], ["O", 0.9803, 0.2344, 0.6428], ["Mg", 0.4146, 0.1787, 0.9145], ["O", 0.3148, 0.2096, 0.7944], ["Mg", 0.1387, 0.2053, 0.613], ["O", 0.2434, 0.57, 0.5249], ["O", 0.5558, 0.1614, 0.8707], ["Mg", 0.0957, 0.9788, 0.5371], ["O", 0.8016, 0.7559, 0.465], ["Si", 0.8849, 0.5478, 0.7774], ["Si", 0.8769, 0.1622, 0.6704], ["Mg", 0.4182, 0.4975, 0.7165], ["O", 0.7552, 0.7327, 0.8899], ["Mg", 0.3713, 0.9014, 0.5006], ["O", 0.5438, 0.4069, 0.6755], ["Mg", 0.3201, 0.719, 0.5566], ["O", 0.2471, 0.7311, 0.9046], ["Si", 0.6346, 0.4429, 0.7798], ["Mg", 0.7497, 0.9088, 0.8938], ["O", 0.622, 0.5009, 0.8248], ["O", 0.5867, 0.4517, 0.5941], ["O", 0.181, 0.1237, 0.561], ["O", 0.7719, 0.5867, 0.682], ["O", 0.2786, 0.1329, 0.6432], ["Mg", 0.0434, 0.2413, 0.801], ["O", 0.3646, 0.8709, 0.9852], ["O", 0.7239, 0.0182, 0.9465], ["O", 0.8054, 0.6741, 0.7786], ["O", 0.215, 0.8459, 0.5326], ["O", 0.0549, 0.2387, 0.9516], ["O", 0.6304, 0.1277, 0.4318], ["O", 0.7359, 0.5218, 0.9535], ["Mg", 0.9455, 0.3615, 0.6006], ["Mg", 0.4122, 0.2577, 0.6574], ["O", 0.1317, 0.6369, 0.4335], ["Mg", 0.343, 0.0292, 0.6903], ["Si", 0.8715, 0.1908, 0.861], ["O", 0.7862, 0.0933, 0.6366], ["O", 0.3807, 0.4671, 0.8354], ["Mg", 0.0972, 0.5755, 0.5657], ["O", 0.5269, 1.0, 0.6879], ["Mg", 0.8951, 0.7765, 0.5763], ["O", 0.8716, 0.873, 0.986], ["O", 0.1327, 0.2503, 0.743], ["O", 0.5374, 0.2193, 0.9561], ["O", 0.8645, 0.5264, 0.6078], ["Si", 0.6182, 0.9421, 0.7229], ["O", 0.3829, 0.3696, 0.9904], ["Mg", 0.8144, 0.308, 0.5132], ["O", 0.0206, 0.1894, 0.8703], ["Si", 0.6124, 0.8424, 0.5598], ["O", 0.6081, 0.9154, 0.8547], ["O", 0.2398, 0.9796, 0.7418], ["O", 0.4206, 0.0011, 0.8998], ["O", 0.2122, 0.0173, 0.9549], ["O", 0.6777, 0.9452, 0.5293], ["Mg", 0.9974, 0.9837, 0.8416], ["O", 0.2629, 0.2406, 0.8933], ["O", 0.4343, 0.0095, 0.815], ["O", 0.2449, 0.6355, 0.6035], ["O", 0.0081, 0.5333, 0.7537], ["Mg", 0.2913, 0.1966, 0.5177], ["O", 0.986, 0.6779, 0.5341], ["O", 0.5991, 0.301, 0.7728], ["O", 0.2868, 0.788, 0.4589], ["O", 0.8613, 0.232, 0.8124], ["O", 0.7825, 0.4392, 0.764], ["Mg", 0.4899, 0.1529, 0.7734], ["O", 0.6008, 0.8954, 0.6071], ["Mg", 0.647, 0.6477, 0.9239], ["O", 0.886, 0.38, 0.982], ["O", 0.4867, 0.9723, 0.461], ["O", 0.271, 0.2866, 0.4648], ["Mg", 0.1412, 0.1015, 0.9081], ["O", 0.6522, 0.0581, 0.7525], ["O", 0.1792, 0.9652, 0.8658], ["Mg", 0.1159, 0.6216, 0.7188], ["Mg", 0.0819, 0.0748, 0.7362], ["Mg", 0.849, 0.0891, 0.5792], ["Mg", 0.2937, 0.452, 0.5737], ["Si", 0.2162, 0.8382, 0.7245], ["Mg", 0.8419, 0.7095, 0.8406], ["Mg", 0.3301, 0.4426, 0.4896], ["Si", 0.5079, 0.0228, 0.8602], ["Si", 0.0574, 0.5073, 0.845], ["Mg", 0.2451, 0.0338, 0.8087], ["O", 0.8002, 0.2547, 0.7013], ["O", 0.0137, 0.6929, 0.9623], ["Mg", 0.6821, 0.6938, 0.7355], ["O", 0.0245, 0.5691, 0.6661], ["O", 0.5132, 0.706, 0.9593], ["O", 0.1323, 0.1212, 0.4334], ["O", 0.5047, 0.1747, 0.612], ["O", 0.633, 0.6215, 0.4286], ["O", 0.4077, 0.0644, 0.5311], ["Mg", 0.3389, 0.7006, 0.6529], ["O", 0.0719, 0.8142, 0.7108], ["O", 0.3755, 0.2147, 0.7186], ["Si", 0.2761, 0.2816, 0.7508], ["O", 0.379, 0.3432, 0.5385], ["O", 0.3694, 0.4226, 0.6277], ["Si", 0.8898, 0.6048, 0.6505], ["O", 0.6344, 0.2447, 0.5205], ["O", 0.2506, 0.5261, 0.9545], ["O", 0.9257, 0.942, 0.5556], ["O", 0.8774, 0.7537, 0.638], ["Mg", 0.9144, 0.8743, 0.6879], ["Mg", 0.7576, 0.2054, 0.7623], ["Mg", 0.1448, 0.783, 0.8566], ["O", 0.1519, 0.6142, 0.8348], ["Mg", 0.1846, 0.5039, 0.6447], ["O", 0.4803, 0.4649, 0.4582], ["O", 0.0668, 0.0649, 0.7946], ["O", 0.2756, 0.5745, 0.6895], ["Mg", 0.8667, 0.6003, 0.494], ["O", 0.3076, 0.4265, 0.7565], ["O", 0.7683, 0.3122, 0.4548], ["O", 0.5793, 0.5354, 0.7444]]}, "structure_after_r2scan": {"lattice_angstrom": [[10.88, 0.0, 0.0], [0.0, 10.88, 0.0], [0.0, 0.0, 32.577]], "sites_fractional": [["Si", 0.0241, 0.0163, 0.4246], ["Si", 0.2278, 0.2291, 0.4198], ["Si", 0.0243, 0.5253, 0.4197], ["Si", 0.2379, 0.7357, 0.4148], ["Si", 0.5259, 0.0192, 0.4164], ["Si", 0.7289, 0.2323, 0.4151], ["Si", 0.5239, 0.5224, 0.4148], ["Si", 0.7382, 0.7248, 0.4195], ["Si", 0.1254, 0.3756, 0.3786], ["Si", 0.3757, 0.1263, 0.3779], ["Si", 0.1228, 0.8779, 0.3774], ["Si", 0.3774, 0.6253, 0.375], ["Si", 0.6238, 0.3739, 0.3736], ["Si", 0.8803, 0.1214, 0.3798], ["Si", 0.633, 0.8734, 0.3778], ["Si", 0.88, 0.6244, 0.3764], ["Si", 0.9994, 0.2508, 0.3357], ["Si", 0.2509, 0.0007, 0.335], ["Si", 0.9998, 0.7528, 0.3343], ["Si", 0.2506, 0.4972, 0.3345], ["Si", 0.4961, 0.2498, 0.3335], ["Si", 0.7552, 0.9998, 0.3351], ["Si", 0.5031, 0.7534, 0.3344], ["Si", 0.7534, 0.5003, 0.3339], ["Si", 0.125, 0.125, 0.2922], ["Si", 0.375, 0.375, 0.2922], ["Si", 0.125, 0.625, 0.2922], ["Si", 0.375, 0.875, 0.2922], ["Si", 0.625, 0.125, 0.2922], ["Si", 0.875, 0.375, 0.2922], ["Si", 0.625, 0.625, 0.2922], ["Si", 0.875, 0.875, 0.2922], ["Si", 0.0, 0.0, 0.2505], ["Si", 0.25, 0.25, 0.2505], ["Si", 0.0, 0.5, 0.2505], ["Si", 0.25, 0.75, 0.2505], ["Si", 0.5, 0.0, 0.2505], ["Si", 0.75, 0.25, 0.2505], ["Si", 0.5, 0.5, 0.2505], ["Si", 0.75, 0.75, 0.2505], ["Si", 0.125, 0.375, 0.2087], ["Si", 0.375, 0.125, 0.2087], ["Si", 0.125, 0.875, 0.2087], ["Si", 0.375, 0.625, 0.2087], ["Si", 0.625, 0.375, 0.2087], ["Si", 0.875, 0.125, 0.2087], ["Si", 0.625, 0.875, 0.2087], ["Si", 0.875, 0.625, 0.2087], ["Si", 0.0, 0.25, 0.167], ["Si", 0.25, 0.0, 0.167], ["Si", 0.0, 0.75, 0.167], ["Si", 0.25, 0.5, 0.167], ["Si", 0.5, 0.25, 0.167], ["Si", 0.75, 0.0, 0.167], ["Si", 0.5, 0.75, 0.167], ["Si", 0.75, 0.5, 0.167], ["Si", 0.125, 0.125, 0.1252], ["Si", 0.375, 0.375, 0.1252], ["Si", 0.125, 0.625, 0.1252], ["Si", 0.375, 0.875, 0.1252], ["Si", 0.625, 0.125, 0.1252], ["Si", 0.875, 0.375, 0.1252], ["Si", 0.625, 0.625, 0.1252], ["Si", 0.875, 0.875, 0.1252], ["Si", 0.9974, 0.0038, 0.0819], ["Si", 0.2488, 0.2489, 0.0829], ["Si", 0.0006, 0.5016, 0.0833], ["Si", 0.2454, 0.7502, 0.0836], ["Si", 0.5007, 0.0007, 0.0829], ["Si", 0.7531, 0.2463, 0.0821], ["Si", 0.5032, 0.5, 0.0831], ["Si", 0.7437, 0.7518, 0.0831], ["Si", 0.1251, 0.3762, 0.0408], ["Si", 0.3739, 0.1229, 0.041], ["Si", 0.1183, 0.8734, 0.041], ["Si", 0.3721, 0.6243, 0.0431], ["Si", 0.63, 0.3731, 0.041], ["Si", 0.8741, 0.1257, 0.0358], ["Si", 0.6232, 0.8791, 0.0388], ["Si", 0.87, 0.6255, 0.0432], ["Si", 0.9904, 0.2713, 0.9965], ["Si", 0.263, 0.9788, 0.0008], ["Si", 0.9689, 0.7676, 0.0011], ["Si", 0.2777, 0.4735, 0.0009], ["Si", 0.4864, 0.2651, 0.0013], ["Si", 0.7651, 0.9791, 0.9933], ["Si", 0.4708, 0.771, 0.0022], ["Si", 0.7752, 0.479, 0.0002], ["O", 0.9097, 0.5249, 0.8283], ["Mg", 0.1197, 0.617, 0.9288], ["O", 0.2347, 0.7215, 0.7562], ["Mg", 0.71, 0.5423, 0.5701], ["Mg", 0.1109, 0.3277, 0.9049], ["O", 0.1154, 0.4058, 0.5947], ["O", 0.2923, 0.8418, 0.6826], ["Si", 0.4852, 0.5549, 0.845], ["Mg", 0.2833, 0.5854, 0.7965], ["O", 0.832, 0.0466, 0.8682], ["Mg", 0.5649, 0.078, 0.5036], ["O", 0.9687, 0.8107, 0.8443], ["Mg", 0.6219, 0.3884, 0.4845], ["Mg", 0.8353, 0.9014, 0.4988], ["Mg", 0.6662, 0.1702, 0.9191], ["O", 0.5098, 0.5733, 0.8927], ["Si", 0.4995, 0.4804, 0.6341], ["O", 0.117, 0.3762, 0.8322], ["O", 0.4433, 0.6755, 0.8188], ["O", 0.9714, 0.4903, 0.4639], ["Mg", 0.5132, 0.8334, 0.8066], ["Mg", 0.6022, 0.0486, 0.6366], ["O", 0.5064, 0.6293, 0.6441], ["Mg", 0.1448, 0.7083, 0.494], ["O", 0.0237, 0.4869, 0.896], ["O", 0.4725, 0.7919, 0.5429], ["O", 0.7184, 0.8548, 0.6962], ["Mg", 0.3465, 0.0797, 0.5876], ["Mg", 0.2935, 0.3143, 0.8421], ["O", 0.7943, 0.2791, 0.8946], ["Mg", 0.5254, 0.2855, 0.5663], ["Mg", 0.7049, 0.4131, 0.7003], ["O", 0.9365, 0.0487, 0.6979], ["O", 0.7049, 0.7253, 0.57], ["O", 0.5586, 0.8215, 0.7495], ["O", 0.8904, 0.2411, 0.5604], ["O", 0.7472, 0.4782, 0.5177], ["Mg", 0.6633, 0.7576, 0.6411], ["Mg", 0.8539, 0.4303, 0.9206], ["Mg", 0.2819, 0.895, 0.9164], ["Mg", 0.3751, 0.6256, 0.9269], ["O", 0.9827, 0.9703, 0.4708], ["O", 0.9743, 0.23, 0.6434], ["Mg", 0.4044, 0.1618, 0.917], ["O", 0.3093, 0.2054, 0.7949], ["Mg", 0.1302, 0.1996, 0.6118], ["O", 0.2387, 0.5669, 0.5243], ["O", 0.547, 0.1547, 0.8714], ["Mg", 0.0871, 0.977, 0.5339], ["O", 0.7994, 0.7539, 0.4648], ["Si", 0.8775, 0.5415, 0.778], ["Si", 0.8701, 0.1575, 0.6705], ["Mg", 0.4108, 0.4928, 0.7164], ["O", 0.7504, 0.7303, 0.8902], ["Mg", 0.3664, 0.8988, 0.4997], ["O", 0.537, 0.3999, 0.6749], ["Mg", 0.3126, 0.7169, 0.5562], ["O", 0.2412, 0.7278, 0.905], ["Si", 0.6274, 0.436, 0.7799], ["Mg", 0.7455, 0.9061, 0.8937], ["O", 0.6113, 0.4935, 0.8248], ["O", 0.5772, 0.4475, 0.5934], ["O", 0.1745, 0.1194, 0.5599], ["O", 0.7654, 0.5829, 0.6836], ["O", 0.2705, 0.1266, 0.6425], ["Mg", 0.0377, 0.2399, 0.802], ["O", 0.363, 0.8699, 0.9865], ["O", 0.7191, 0.0151, 0.9471], ["O", 0.7975, 0.6675, 0.7788], ["O", 0.2074, 0.843, 0.532], ["O", 0.0518, 0.2352, 0.9528], ["O", 0.629, 0.1253, 0.4321], ["O", 0.7332, 0.5205, 0.9541], ["Mg", 0.9381, 0.3576, 0.6012], ["Mg", 0.4042, 0.252, 0.6572], ["O", 0.1302, 0.6347, 0.4328], ["Mg", 0.3333, 0.0228, 0.6897], ["Si", 0.8658, 0.1902, 0.8618], ["O", 0.7799, 0.0884, 0.6365], ["O", 0.3695, 0.4666, 0.8378], ["Mg", 0.0932, 0.572, 0.5646], ["O", 0.5179, 0.9953, 0.688], ["Mg", 0.8887, 0.7733, 0.576], ["O", 0.8707, 0.874, 0.9862], ["O", 0.1264, 0.2467, 0.7438], ["O", 0.5303, 0.2144, 0.9566], ["O", 0.8516, 0.518, 0.6094], ["Si", 0.611, 0.9361, 0.7223], ["O", 0.3823, 0.3696, 0.991], ["Mg", 0.8107, 0.3033, 0.5138], ["O", 0.0142, 0.1933, 0.8715], ["Si", 0.605, 0.8395, 0.5598], ["O", 0.6076, 0.9131, 0.8523], ["O", 0.2309, 0.9744, 0.7416], ["O", 0.4188, 0.9864, 0.8992], ["O", 0.2183, 0.0222, 0.9551], ["O", 0.6718, 0.9409, 0.5294], ["Mg", 0.9894, 0.9808, 0.8417], ["O", 0.2588, 0.2338, 0.894], ["O", 0.4262, 0.0031, 0.815], ["O", 0.2388, 0.6314, 0.6031], ["O", 0.0006, 0.5272, 0.7541], ["Mg", 0.2849, 0.1933, 0.5167], ["O", 0.9782, 0.6727, 0.5347], ["O", 0.5922, 0.2939, 0.7728], ["O", 0.2844, 0.785, 0.4588], ["O", 0.8547, 0.2276, 0.8128], ["O", 0.7754, 0.4329, 0.765], ["Mg", 0.4831, 0.1466, 0.7729], ["O", 0.592, 0.8931, 0.6069], ["Mg", 0.6427, 0.6459, 0.9247], ["O", 0.8857, 0.38, 0.9826], ["O", 0.4833, 0.9695, 0.4605], ["O", 0.2692, 0.2852, 0.464], ["Mg", 0.131, 0.1004, 0.9096], ["O", 0.6448, 0.0509, 0.7526], ["O", 0.1695, 0.9624, 0.8674], ["Mg", 0.1078, 0.6154, 0.7189], ["Mg", 0.0744, 0.0716, 0.7371], ["Mg", 0.8404, 0.0835, 0.5786], ["Mg", 0.2879, 0.4484, 0.5736], ["Si", 0.2069, 0.8328, 0.7244], ["Mg", 0.8339, 0.7062, 0.8402], ["Mg", 0.3265, 0.44, 0.489], ["Si", 0.5035, 0.016, 0.8597], ["Si", 0.0518, 0.5033, 0.8453], ["Mg", 0.2379, 0.0307, 0.8102], ["O", 0.7915, 0.2486, 0.7012], ["O", 0.0108, 0.6969, 0.9613], ["Mg", 0.6763, 0.6857, 0.7344], ["O", 0.0164, 0.5643, 0.6661], ["O", 0.509, 0.7052, 0.9596], ["O", 0.1327, 0.1183, 0.4341], ["O", 0.4968, 0.1702, 0.6117], ["O", 0.632, 0.62, 0.4292], ["O", 0.4024, 0.0618, 0.5305], ["Mg", 0.3312, 0.6945, 0.653], ["O", 0.0628, 0.8088, 0.7106], ["O", 0.367, 0.2112, 0.7186], ["Si", 0.2697, 0.2779, 0.7515], ["O", 0.372, 0.3392, 0.5384], ["O", 0.3611, 0.4181, 0.6277], ["Si", 0.8809, 0.5995, 0.651], ["O", 0.6305, 0.2397, 0.521], ["O", 0.2457, 0.5195, 0.9543], ["O", 0.919, 0.9382, 0.555], ["O", 0.8692, 0.7479, 0.6377], ["Mg", 0.9066, 0.8697, 0.6874], ["Mg", 0.7509, 0.1986, 0.7625], ["Mg", 0.1352, 0.7799, 0.8576], ["O", 0.1429, 0.613, 0.8351], ["Mg", 0.1761, 0.5003, 0.6443], ["O", 0.4788, 0.4644, 0.4589], ["O", 0.0616, 0.0633, 0.7957], ["O", 0.2674, 0.5679, 0.6894], ["Mg", 0.8614, 0.5959, 0.4935], ["O", 0.3022, 0.4226, 0.7573], ["O", 0.7676, 0.3071, 0.4555], ["O", 0.573, 0.5272, 0.7441]]}, "definitions": "The barrier for holes is the channel's valence edge less the insulator's, and that for electrons is the insulator's conduction edge less the channel's. By our own rule, the glass's valence edge passes over one filled level for every 20 anions, which in oxides usually puts it 0.2 to 0.7 eV under the highest, and with nitrogen can put it further. Its conduction edge passes over up to as many empty levels that are spread over fewer than ten atoms.", "run_times": ["r²SCAN and HSE06 on the channel's crystal in our DFT code (8 atoms): 26 s on 16 vCPUs (Intel Xeon).", "melt, quench and vibrations of the glass with PET-MAD, 6 runs (132 atoms): 2,830 to 3,625 s each on 4 vCPUs (AMD EPYC).", "r²SCAN relaxation of the glass in our DFT code, 6 runs (132 atoms): 139 to 285 s each on 16 vCPUs (AMD EPYC, Intel Xeon).", "levels of the glass in our DFT code, once with HSE06 and twice with dielectric-dependent PBE0, 6 runs (132 atoms): 309 to 537 s each on 16 vCPUs (AMD EPYC, Intel Xeon).", "melt and quench of the insulator on the channel with PET-MAD, 9 runs (247 atoms): 826 to 21,298 s each on 16 vCPUs (AMD EPYC, Intel Xeon).", "r²SCAN relaxation of the stack in our DFT code, 9 runs (247 atoms): 110 to 315 s each on 16 vCPUs (AMD EPYC, Intel Xeon).", "melt and quench of the insulator on the channel with PET-MAD, with no result as it passed its time limit: 21,604 s on 16 vCPUs (AMD EPYC)."]}